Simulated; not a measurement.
{"formula": "LaVO3", "space_group": "P2_1/c", "property": "refractive index and optical absorption", "method": {"name": "r²SCAN+U by independent particles, moved to HSE06's gap, without excitons, local fields, phonons or spin–orbit coupling", "program": "dft", "known_error": "We have no test on magnets, and in our tests on 54 other crystals with direct gaps over 1.2 eV, it missed the refractive index measured below the gap by 3% on average."}, "notes": ["The onsets share the error of HSE06's gap. In our tests on seven magnetic oxides of Ti or V, HSE06's gap was 0.9 to 2.2 eV wider than the measured one.", "Coordinates of k are in the reciprocal axes of the conventional cell.", "The remaining notes are on the crystal's structure and ground state.", "In our tests on oxides, the gap in r²SCAN with a U missed measured ones by 0.5 eV on average, and was about as often too wide as too narrow.", "r²SCAN+U can choose the wrong magnetic order, or give one to a crystal that really has none.", "With a U, an order of the d orbitals can distort a crystal far more than it really does."], "caution": "Some of these results are doubtful; see the notes after them.", "structure": {"cell": {"a": 7.739, "b": 5.579, "c": 5.63, "beta": 90.21}, "sites": [["La", "4e", 0.2501, 0.0086, 0.4647], ["V", "2a", 0, 0, 0], ["V", "2b", 0.5, 0, 0], ["O", "4e", 0.0395, 0.2179, 0.7082], ["O", "4e", 0.25, 0.5729, 0.5134], ["O", "4e", 0.4599, 0.2096, 0.7196]], "relaxed_in": "r²SCAN+U (U = 1 eV on V)", "starting_structure": "a measured one from the Crystallography Open Database"}, "values": {"refractive_index_at_long_wavelengths": 2.26, "electronic_permittivity": 5.13, "refractive_index_at_589_nm": 2.39, "refractive_index_at_589_nm_by_polarisation": {"along c": 2.26, "along b": 2.26, "along a": 2.65}, "birefringence_at_long_wavelengths": 0.214, "birefringence_at_589_nm": 0.392, "abbe_number": 8.3, "onset_of_direct_absorption_at_1_per_μm_eV": 2.84, "onset_above_band_gap_eV": 0.08, "onset_of_direct_absorption_at_10_per_μm_eV": 2.96, "direct_absorption_at_589_nm_per_μm": 0, "efficiency_of_an_ideal_solar_cell_0.5_μm_thick_by_direct_absorption_percent": 5.5}, "measured": ["The measured optical gap is 1.1 eV, at an unstated temperature, taken here to be of the form with space group Pnma (quoted by Stübinger et al., arXiv:2105.12472, 2021).", "A measured optical gap includes the effect of vibrations, which usually narrow it, by as much as 1 eV in the widest gaps. The exciton's binding lowers it too, and only some calculations include that. It can lie above a calculated one where the gap is indirect or forbidden, or where it is read from a Tauc plot, which depends on the kind of transition that is assumed."], "ground_state": {"method": "r²SCAN+U", "program": "dft", "energy_above_hull_meV_per_atom": 0, "magnetic_order": "antiferromagnetic"}, "notes_on_the_results": {"notes": ["Every transition is moved up by 1.40 eV, which makes the least direct gap 2.76 eV, as in HSE06. That is also its band gap.", "The transition across r²SCAN+U's least direct gap, at the zone-boundary point k = (0, 0.5, 0.5), is forbidden or nearly so: its Kane energy 2|p|²/m is under 0.01 eV. No transition at that point up to 3.0 eV higher has a mean Kane energy of 1 eV.", "Some polarisation reaches 1 per μm at 2.82 eV, and at 2.92 eV all of them do, a spread of 0.10 eV. The first polarisation lies at 17° from a and the last nearly perpendicular to the ab plane, 79° apart.", "Up to 10 eV, the mean ε₂, smoothed by 0.1 eV, has peaks of 6.0 at 3.1 eV, 1.8 at 4.1 eV, 2.3 at 5.8 eV and 6.1 at 7.6 eV.", "The mean indices, the absorption, its onsets and the efficiency are from n and k averaged over the three principal polarisations, whose permittivities are the eigenvalues of the complex tensor. The electronic permittivity is the mean of those eigenvalues in the static limit, and so needn't be the mean index squared.", "Sunlight (AM1.5G) offers 3.4 mA/cm² above the band gap of 2.76 eV, of which a film 500 nm thick on a mirror, with no reflection at its front, absorbs 2.5. With only the radiative loss of a perfect absorber with that gap, a film's efficiency would be 5.5%. That is as uncertain as the absorption near the edge.", "The shift exceeds the gap that it corrects, so the strength of the absorption near the edge is uncertain. Where that absorption is strong, the index is uncertain too, even at long wavelengths. In a magnet one shift for all transitions is crude, and those within an ion's own shell, which colour many such crystals, are missing. r²SCAN+U misplaces the f levels of La, so the transitions from or to them are unreliable.", "The remaining notes are on the crystal's structure and ground state.", "The crystal's structure is within 0.1 Å of space group Pnma.", "The crystal's relaxation began in space group Pnma with 20 atoms in the primitive cell, and didn't keep that symmetry.", "The lowest calculated mixture of competing phases rests on the fitted energy of V, with which that metal's compounds are usually off by 0.1 eV for each of its atoms, and seldom by over 0.3. Alloys and other metal-rich compounds of V are left out in r²SCAN+U, and one of them might lower the mixture."]}, "run_times": {"this_property": ["HSE06 single point with band energies, 2 runs (20 atoms, 36 k-points, bands at 6 k-points, spin-polarised): 21 to 23 min each on 16 vCPUs (Intel Xeon).", "PBEsol+U single point (20 atoms, 12 k-points, spin-polarised): 21 s on 4 vCPUs (Intel Xeon).", "PBEsol+U single point (20 atoms, 12 k-points, spin-polarised): 8 s on 16 vCPUs (Intel Xeon).", "PBEsol+U search for the lowest filling of the orbitals (20 atoms, 12 k-points, spin-polarised, light settings): 3.5 min on 4 vCPUs (Intel Xeon).", "r²SCAN+U single point with independent-particle optics, 2 runs (20 atoms, 150 k-points, spin-polarised): 5.9 min (1 k-point for the optics, 94 empty bands) and 63 min (123 empty bands, k·p interpolation between the k-points) on 16 vCPUs (Intel Xeon).", "Together these used 30 vCPU-hours."]}}